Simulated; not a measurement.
{"formula": "ZrRuP", "space_group": "Pnma", "property": "Bader charges", "method": {"name": "r²SCAN, with Bader's analysis of the density", "program": "our DFT code", "known_error": "In our tests on over 100 crystals, our DFT code's and VASP's mean charges of an element differed by 0.01 e in the median, and by about 0.3 e at most, in perchlorates, where our DFT code's match a calculation with all the electrons."}, "notes": ["A Bader charge is not an oxidation state: in a salt it's usually smaller, and in an alloy it also counts how the atoms share the space.", "Our own script averages the atoms' charges, and gives any maximum of the density on a bond between two like atoms of a non-metal or metalloid to those atoms.", "Electrons between the atoms, as in an electride, count as an atom's unless the density has a maximum there."], "caution": "The crystal's structure or ground state is in some doubt; see the notes after the results.", "structure": {"cell": {"a": 6.452, "b": 3.88, "c": 7.315}, "sites": [["Zr", "4c", 0.0214, 0.25, 0.1821], ["Ru", "4c", 0.1506, 0.25, 0.5609], ["P", "4c", 0.2758, 0.25, 0.8796]], "relaxed_in": "r²SCAN", "starting_structure": "a calculated one from the Materials Project"}, "values": {"mean_charges_e": {"Zr": 1.62, "Ru": -0.57, "P": -1.05}, "mean_basin_volumes_Å3": {"Zr": 13.0, "Ru": 16.7, "P": 16.1}}, "ground_state": {"method": "r²SCAN", "program": "our DFT code", "energy_above_hull_meV_per_atom": 0, "magnetic_order": "none"}, "notes_on_the_results": {"notes": ["The remaining notes are on the crystal's structure and ground state.", "Learned potentials relaxed some other structures of this formula and put them higher, and DFT didn't calculate them, so one may still be lower."]}, "run_times": {"this_property": ["Our DFT code, r²SCAN single point with Bader charges (12 atoms, 500 k-points): 7 s on 16 vCPUs (AMD EPYC)."]}}